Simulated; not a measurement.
{"formula": "YScO3", "space_group": "R-3", "property": "electronic permittivity and Born charges", "method": {"name": "HSE06 perturbation theory, with the ions held, on the structure from r²SCAN", "program": "dft", "known_error": "In our tests of HSE06 on 19 crystals without moments, the electronic permittivity was typically 2% from the measured one, and at worst 35% too low."}, "notes": ["The indices and the reflectance, at normal incidence, hold well below the gap and above the vibrations, and the polarisability is by Clausius and Mossotti's relation. A single permittivity is a mean over directions, and the single index and the reflectance follow from the mean electronic permittivity. The principal indices are listed lowest first, and the birefringence is their spread.", "Tensors have x along a and y in the plane of a and b, and a Born tensor is that of the atom at its site's listed position, with a row for each direction of the field.", "The structure's stability wasn't tested in HSE06.", "The remaining notes are on the crystal's structure and ground state.", "The gap in r²SCAN is typically 20 to 30% too narrow, by our tests."], "caution": "The crystal's structure or ground state is in some doubt; see the notes after the results.", "values": {"electronic_permittivity": 3.86, "refractive_index": 1.96, "principal_refractive_indices": [1.927, 1.981, 1.981], "birefringence": 0.054, "reflectance_below_the_gap": 0.106, "electronic_polarisability_Å3_per_formula_unit": 7.59, "electronic_permittivity_tensor": [[3.93, 0, 0], [0, 3.93, 0], [0, 0, 3.71]], "born_charges_e": [{"site": "Y", "mean": 3.83, "tensor": [[3.91, 0.04, 0], [-0.04, 3.91, 0], [0, 0, 3.68]]}, {"site": "Sc", "mean": 3.68, "tensor": [[3.84, -0.05, 0], [0.05, 3.84, 0], [0, 0, 3.37]]}, {"site": "O", "mean": -2.5, "tensor": [[-2.45, 0.09, -0.5], [0.08, -2.72, -0.33], [-0.57, -0.34, -2.35]]}]}, "structure": {"cell": {"a": 5.542, "c": 14.709}, "sites": [["Y", "6c", 0, 0, 0.1376], ["Sc", "6c", 0, 0, 0.3521], ["O", "18f", 0.0211, 0.3056, 0.253]], "relaxed_in": "r²SCAN", "starting_structure": "a calculated one from the Open Quantum Materials Database"}, "ground_state": {"method": "r²SCAN", "program": "dft", "energy_above_hull_meV_per_atom": 61, "magnetic_order": "none"}, "notes_on_the_results": {"notes": ["The remaining notes are on the crystal's structure and ground state.", "Another structure of this formula, one from the Materials Project in space group Pnma, lies 46 meV per atom below the crystal."]}, "run_times": {"this_property": ["HSE06 single point (10 atoms, 25 k-points): 6 s on 16 vCPUs (AMD EPYC).", "HSE06 DFPT permittivity and Born charges with their ground state (10 atoms, 25 k-points, 72-point k-mesh for the field's response in a reduced basis, 256-point k-mesh for the sum of the electric susceptibility, 3×3×3 k-mesh for the exact exchange in that response): 15 min on 32 vCPUs (AMD EPYC).", "Together these used 7.8 vCPU-hours."]}}